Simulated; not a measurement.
{"formula": "K2LiAlP2", "space_group": "Ibam", "property": "point defect", "of": {"defect": "K vacancy"}, "method": {"name": "r²SCAN supercell at one k-point, searched from several starting structures in PBEsol, corrected for its size, and set against HSE06's band edges", "program": "VASP 6.6.1, with our DFT code for the band edges and the permittivity, and pydefect 0.10.1 for the correction"}, "notes": ["Charges from +1 to −1 were calculated, in a supercell of 60 atoms whose images lie 12.1 Å apart. There, at one mean-value k-point, away from Γ, VASP relaxed five defect structures with PBEsol, and then, with r²SCAN, the best at each charge that the defect held. A relaxation stops, often at its first step in the second functional, once it is predicted to gain under 4 meV more in the first or 8 meV in the second, and that gain is counted. One that runs out of steps may have up to 50 meV left. The size correction (after Kumagai and Oba) uses a static permittivity of 8.3 to 11.1 by axis.", "The remaining notes are on the crystal's structure and ground state.", "The gap in r²SCAN is typically 20 to 30% too narrow, by our tests."], "caution": "Some of these results are doubtful; see the notes after them.", "structure": {"cell": {"a": 6.145, "b": 14.741, "c": 6.092}, "sites": [["K", "8j", 0.2265, 0.1741, 0], ["Li", "4a", 0, 0, 0.25], ["Al", "4b", 0.5, 0, 0.25], ["P", "8j", 0.2207, 0.4114, 0]], "relaxed_in": "r²SCAN", "starting_structure": "a calculated one from the Materials Project"}, "values": {"host_band_gap_eV": 2.64, "stable_charges": [0, -1], "further_charges_may_be_stable": true, "transition_levels": [{"charges": "0/-1", "above_valence_band_eV": null, "below_conduction_band_eV": null}], "formation_energy_with_fermi_level_at_valence_band_top_eV": {"0": null, "-1": 1.36}, "formation_energy_with_fermi_level_in_mid_gap_eV": 0.04, "growth_for_these_energies": {"favours_the_defect": "most", "chemical_potentials_from_elements_at_0_K_eV": {"K": -0.9}, "in_equilibrium_with": ["solid AlP from the Materials Project", "solid K₂P₃ from the Materials Project", "solid Li₃AlP₂ from our own calculations"]}, "opposite_growth": {"chemical_potentials_from_elements_at_0_K_eV": {"K": 0.0}, "in_equilibrium_with": ["elemental K"], "adds_to_formation_energy_eV": 0.9}}, "ground_state": {"method": "r²SCAN", "program": "our DFT code", "energy_above_hull_meV_per_atom": 0, "magnetic_order": "none"}, "notes_on_the_results": {"notes": ["Aligned by the mean electrostatic potential, HSE06's valence-band top lies 0.31 eV below r²SCAN's, and its conduction-band bottom 0.05 eV above r²SCAN's, whose gap is 2.28 eV with the supercell's settings. Unless it is said below, a deep level stays put while those edges move, so its depth changes by that edge's shift.", "The level (0/−1) isn't settled: at a charge of 0, no state was found that holds its hole, but with a calculated band mass of 1.7 free-electron masses that would be bound too tightly for a hydrogen-like model. It isn't known whether the defect can turn positive.", "At a charge of −1, its 2 nearest Li (at first 3.29 Å away) move about 0.15 Å inwards, its 6 nearest P (at first 3.29 to 3.89 Å away) move about 0.05 Å outwards, its 2 nearest Al (at first 3.43 Å away) move about 0.05 Å inwards, and its 4 nearest K (at first 3.80 Å away) move about 0.2 Å inwards.", "These further numbers aren't settled. With a calculated band mass of 1.7 free-electron masses, a hydrogen-like model would bind the hole at a charge of 0 by roughly 0.25 eV, though it doesn't hold for so tight an orbit.", "These numbers aren't settled, and are only for information. With the Fermi level at the valence-band top, the formation energy came out at 1.11 eV or less at a charge of 0. A bound isn't a run's energy, but that of the next charge with a weakly bound carrier added.", "With the Fermi level less than 1.28 eV below the conduction-band bottom its energy is below zero, so it would form until it had pushed the Fermi level back.", "HSE06 often makes so wide a gap too narrow, by a few tenths of an eV or, in the widest, by over 2 eV, so levels may lie further from one edge or both than is given, and one just inside the true gap may be missed. The edges' error also passes into the formation energies of charged states, and of those with a shallow or localised carrier."], "on_the_method": {"known_error": "This sort of defect wasn't checked systematically, but donors' levels deeper than 0.1 eV were 0.4 eV from measured ones on average, and anion vacancies' 0.6 eV; formation energies were 0.5 eV off for Schottky and Frenkel pairs, nearly all in halides, and a like calculation of neutral oxygen vacancies was 0.8 eV off."}}, "run_times": {"this_property": ["Our DFT code, r²SCAN single point (12 atoms, 32 k-points): 4 s on 4 vCPUs (AMD EPYC).", "Our DFT code, HSE06 single point with band energies (12 atoms, 32 k-points, bands at 8 k-points): 2.7 min on 16 vCPUs (Intel Xeon).", "Our DFT code, r²SCAN single point with band energies (12 atoms, 64 k-points, bands at 4 k-points): 10 s on 4 vCPUs (Intel Xeon).", "Our DFT code, r²SCAN DFPT Γ-point phonons, permittivity and Born charges with their ground state (12 atoms, 64 k-points, further k-points of its own for the field's response): 33 s on 4 vCPUs (AMD EPYC).", "pydefect, finite-size charge corrections, 8 runs: 2 to 3 s each on 4 vCPUs (AMD EPYC), summing to 23 s.", "Its runs, timed or not, include those on the perfect crystal, and any on an element, but not those behind its hull of competing phases."]}}